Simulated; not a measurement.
{"formula": "CsTlFe2Cl6", "space_group": "C2/c", "property": "electric field gradients and quadrupole couplings", "method": {"name": "r²SCAN+U+rVV10 (U = 2.5 eV on Fe)", "program": "dft", "known_error": "In our tests on 74 crystals, none a known magnet or with a U, 83 quadrupole couplings lay typically 10% from the measured ones, but small ones can be far off, and in four salts with nearly degenerate d orbitals Fe's Mössbauer splittings were mostly 1.6 to 3 times too large."}, "notes": ["The gradients are for atoms at rest. Vzz is the tensor's principal value of largest size. A coupling is the size of eQVzz/h, for the isotope's tabulated quadrupole moment Q (Stone, IAEA, INDC(NDS)-0833, 2021). A site's number counts its element's sites in the structure's order.", "Spin–orbit coupling is left out, which can move the gradients at and beside Tl. In our tests it moved some heavy elements' by next to nothing, and Bi's in Bi₂Se₃ by over half.", "We haven't compared a gradient at Tl with measurement, so the known error doesn't cover it.", "The gradients are those of the magnetic state, whose order, uneven filling of the orbitals or slight distortion can give a site a gradient or an asymmetry that the structure's symmetry forbids. Where it makes a site's atoms differ, the largest is given. An NQR line leaves out the hyperfine field of that order, which would split it.", "The remaining notes are on the crystal's structure and ground state.", "In our tests on five chlorides and bromides, the gap in r²SCAN with a U was up to 1.5 eV too narrow.", "r²SCAN+U+rVV10 can choose the wrong magnetic order, or give one to a crystal that really has none."], "caution": "Some of these results are doubtful; see the notes after them.", "structure": {"cell": {"a": 14.374, "b": 12.029, "c": 7.215, "beta": 105.58}, "sites": [["Cs", "4e", 0, 0.1933, 0.25], ["Tl", "4e", 0, 0.6422, 0.25], ["Fe", "8f", 0.2263, 0.0857, 0.7574], ["Cl", "8f", 0.111, 0.4408, 0.1554], ["Cl", "8f", 0.1868, 0.2642, 0.6755], ["Cl", "8f", 0.1432, 0.0289, -0.009]], "relaxed_in": "r²SCAN+U+rVV10 (U = 2.5 eV on Fe)", "starting_structure": "a calculated one from the Alexandria database"}, "values": {"sites": {"Cs": {"Vzz_1e21_V_per_m2": 6.39, "asymmetry": 0.1, "isotope": "133Cs", "quadrupole_coupling_size_MHz": 0.53, "highest_NQR_line_MHz": 0.113}, "Tl": {"Vzz_1e21_V_per_m2": -7.0, "asymmetry": 0.22}, "Fe": {"Vzz_1e21_V_per_m2": 17.9, "asymmetry": 0.26}, "Cl1": {"Vzz_1e21_V_per_m2": 7.65, "asymmetry": 0.44, "Vzz_axis": "towards a neighbouring Fe", "isotope": "35Cl", "quadrupole_coupling_size_MHz": 15.1, "highest_NQR_line_MHz": 7.8}, "Cl2": {"Vzz_1e21_V_per_m2": 7.78, "asymmetry": 0.29, "Vzz_axis": "towards a neighbouring Fe", "isotope": "35Cl", "quadrupole_coupling_size_MHz": 15.4, "highest_NQR_line_MHz": 7.79}, "Cl3": {"Vzz_1e21_V_per_m2": 8.12, "asymmetry": 0.91, "Vzz_axis": "at 30° to its shortest bond (to Fe)", "isotope": "35Cl", "quadrupole_coupling_size_MHz": 16.0, "highest_NQR_line_MHz": 9.06}}}, "ground_state": {"method": "r²SCAN+U+rVV10", "program": "dft", "energy_above_hull_meV_per_atom": 109, "magnetic_order": "antiferromagnetic"}, "notes_on_the_results": {"notes": ["By Löwdin's projections, Cl1's p orbital along the axis of Vzz holds 1.78 electrons, and the two across it 1.88 each on average; Cl2's p orbital along the axis of Vzz holds 1.79 electrons, and the two across it 1.89 each on average; Cl3's p orbital along the axis of Vzz holds 1.80 electrons, and the two across it 1.90 each on average. These counts move charge from anions to cations, so they compare only between sites with like neighbours, and to about 0.03 electron. In our tests an imbalance of under 0.2 electron followed the gradient poorly.", "Where the asymmetry is near 1, Vzz's sign and axis say little.", "The remaining notes are on the crystal's structure and ground state.", "The crystal's relaxation moved far from the starting structure.", "The electrons with a U may settle in several states, and this is the lowest that a search found in this cell."]}, "run_times": {"this_property": ["r²SCAN+U+rVV10 single point with electric field gradients (20 atoms, 75 k-points, spin-polarised): 2.2 min on 16 vCPUs (Intel Xeon).", "r²SCAN+U+rVV10 single point (20 atoms, 75 k-points, spin-polarised): 3.5 min on 16 vCPUs (Intel Xeon).", "Together these used 93 vCPU-minutes."]}}